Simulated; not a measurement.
{"material": "amorphous Hf₆₆Y₂₉Al₅ oxide", "family": "amorphous high-κ oxides", "design": {"base": "Hf", "second": "Y", "second_percent": 29, "third": "Al", "third_percent": 5, "fourth": null, "fourth_percent": 0, "nitrogen": 0}, "nominal_atomic_percent": {"Al": 1.77, "Hf": 23.32, "O": 64.66, "Y": 10.25}, "method": "The learned potential PET-MAD-S 1.6 cooled 6 melts of about 100 atoms (starting temperature 4300 to 4500 K) at 94 to 99 K/ps, with its pressure corrected to DFT's, to 45% of their starting temperature, and then to 300 K in a few ps. r²SCAN+rVV10 then relaxed each glass's atoms and volume at 0 K. Springs kept the hot anions from pairing. So fast a quench leaves more disorder than a real glass has, and the composition may really crystallise or unmix. VASP then calculated the cells in r²SCAN+rVV10 at one k-point, without spin. A cell counts as relaxed if no force is over 0.15 eV/Å. A learned potential proposes how the ions follow a strain or a field, and directions in which it slides are pinned. That can leave one cell's modulus a fifth too high. The moduli are Voigt's averages, an upper bound. Neighbours are counted within 1.32 times the cation's usual distance to its three nearest anions, and their means are over the cations. The mean bond length averages each kind of bond's median. The formation energy is from the elements' crystals and molecules, whose runs had their own cutoff and k-meshes, with no correction. The electrons' responses are plain r²SCAN's. The spectrum is of independent electrons on a finer mesh, with the empty bands raised by HSE06's shift. Tauc's line is fitted where α is 30,000 to 200,000 per cm, and no gap is given where it ends well below the cells' lowest transitions. The index is at 633 nm, from ε∞ in a finite field, with that spectrum's dispersion.", "check_against_measurements": {"summary": "Against measurements on dense films and bulk glasses of oxides and oxynitrides, this method's mean error, and its root-mean-square error in a change, were: density 1% low and 5% (45 cases); Young's modulus 18% low and 21% (29 cases); index 1% high and 3% (34 cases); dielectric constant κ 3% low and 37% (76 cases); Tauc gap 13% low and 23% (31 cases, and 1 with no value). Over amorphous materials of all sorts, they were 1% high and 2% for 50 bond lengths, and 1% high and 13% for 53 coordination numbers. No formation energy or thermal conductivity was compared.", "properties": {"density": {"bar": "met", "least_change_taken_as_resolved": "12%"}, "Young's modulus": {"bar": "missed, with an error in a change of 21% (23% among films), against a bar of 11% and 64% for predicting no change", "least_change_taken_as_resolved": "26%"}, "refractive index": {"bar": "missed, with an error in a change of 4.1% among films, against a bar of 3.5% and 19% for predicting no change", "least_change_taken_as_resolved": "7%"}, "dielectric constant κ": {"bar": "missed, with an error in a change of 37% (45% among films), against a bar of 15% and 90% for predicting no change", "least_change_taken_as_resolved": "57%"}, "Tauc gap": {"bar": "missed, with an error in a change of 23%, against a bar of 9% and 39% for predicting no change", "least_change_taken_as_resolved": "26%"}, "mean bond length": {"bar": "missed, with an error in a change of 2.7% among films, against a bar of 2% and 22% for predicting no change", "least_change_taken_as_resolved": "4%"}, "mean coordination number": {"bar": "missed, with an error in a change of 13% (15% among films), against a bar of 10% and 69% for predicting no change", "least_change_taken_as_resolved": "17%"}}}, "density_g_per_cm3": {"mean": 7.964, "standard_error": 0.035, "cells": 6}, "youngs_modulus_gpa": {"mean": 132.904, "standard_error": 6.911, "cells": 5}, "refractive_index": {"mean": 2.041, "standard_error": 0.003, "cells": 4}, "static_dielectric_constant": {"mean": 18.553, "standard_error": 0.315, "cells": 4}, "tauc_gap_ev": {"mean": 5.446, "standard_error": 0.08, "cells": 4}, "mean_coordination": {"mean": 6.284, "standard_error": 0.036, "cells": 6}, "mean_bond_length_angstrom": {"mean": 2.152, "standard_error": 0.003, "cells": 6}, "formation_energy_ev_per_atom": {"mean": -3.751, "standard_error": 0.008, "cells": 6}, "reuss_lower_bound_on_youngs_modulus_gpa": 118.221, "neighbours": {"Al": {"O": {"number": 4.455, "median_distance_angstrom": 1.794}}, "Hf": {"O": {"number": 6.209, "median_distance_angstrom": 2.096}}, "O": {"Al": {"number": 0.127, "median_distance_angstrom": 1.794}, "Hf": {"number": 2.236, "median_distance_angstrom": 2.096}, "Y": {"number": 1.073, "median_distance_angstrom": 2.312}}, "Y": {"O": {"number": 6.787, "median_distance_angstrom": 2.312}}}, "spectrum": {"note": "Near and below the gap it includes the defect states that so fast a quench leaves.", "photon_energy_ev": [4.4, 4.9, 5.4, 5.9, 6.4, 6.9, 7.4, 7.9, 8.4], "epsilon_2": [0.0, 0.0, 0.032, 0.264, 0.935, 2.181, 3.625, 4.77, 5.215]}, "notes_on_the_results": {"remarks": ["Cell 5 gave no elastic constants. They came out unstable, which this method's noise can cause.", "HSE06's highest filled and lowest empty levels at Γ, which may be a defect's, lie 5.42, 5.09, 5.19, 5.37 eV apart in the cells. It puts the six levels on each side of the gap 1.09 eV further apart, on average, than r²SCAN does.", "Tauc's line is fitted to the cells' mean r²SCAN spectrum of independent electrons, raised by that much, where α is 30,000 to 200,000 cm⁻¹. α first reaches 10,000 cm⁻¹ at 5.60 eV and 100,000 cm⁻¹ at 6.35 eV.", "The cells' own indices are 2.049, 2.043, 2.036, 2.037, and those cells' mean density is 7.989 g/cm³."]}, "run_times": ["melt and quench on the learned potential PET-MAD-S 1.6 (with VASP's single points, to correct its pressure), 6 runs (99 to 102 atoms): 6,917 to 8,078 s each on 4 vCPUs (AMD EPYC).", "r²SCAN+rVV10 relaxation in VASP, 6 runs (99 to 102 atoms): 327 to 789 s each on 16 vCPUs (AMD EPYC, Intel Xeon).", "r²SCAN response to a field in VASP, 4 runs (99 to 102 atoms): 877 to 1,920 s each on 16 vCPUs (AMD EPYC, Intel Xeon).", "r²SCAN+rVV10 force constants in VASP, 4 runs (99 to 102 atoms): 522 to 678 s each on 16 vCPUs (AMD EPYC).", "r²SCAN+rVV10 elastic constants in VASP, 5 runs (99 to 102 atoms): 1,190 to 2,556 s each on 16 vCPUs (AMD EPYC).", "HSE06 levels in VASP, 4 runs (99 to 102 atoms): 179 to 480 s each on 16 vCPUs (AMD EPYC, Intel Xeon).", "r²SCAN optical spectrum in VASP, 4 runs (99 to 102 atoms): 712 to 862 s each on 16 vCPUs (AMD EPYC, Intel Xeon).", "r²SCAN+rVV10 elastic constants in VASP, with no result: 1,196 s on 16 vCPUs (AMD EPYC)."]}